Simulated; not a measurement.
{"molecule": "InMe2(StBu)", "what": "The cross section and rate for the ionisation of (tert-butanethiolato)dimethylindium by electrons, with its polarisability, in the gas", "formula": "C6H15InS", "ligands": {"Me": "methyl", "StBu": "tert-butanethiolato"}, "about": "Each species is calculated as one molecule in vacuum, in its lowest form found. Molecules are chosen to fill series, and some have never been made.", "series": ["The ions of MMe2(StBu), in the gas", "The ions of InMe2X, in the gas"], "method": {"structure": "The lowest form found of the neutral, a singlet, from starts that the learned potential OrbMol-v2 proposed. It was relaxed in ωB97X-D3(BJ), in PySCF.", "cross_section": "The binary-encounter-Bethe (BEB) model of Kim and Rudd (Phys. Rev. A 50, 3954), a formula with no fitted constant, on the binding and kinetic energies of Hartree–Fock orbitals from PySCF 2.15.1. Those are in def2-TZVP. The level with the largest share (96%) of the orbital that ωB97X-D3(BJ)'s ion lacks is moved to ωB97M-V's vertical ionisation energy, as is any that lies above that, and the others keep Hartree–Fock's energies, which are often too deep. The rates depend strongly on those levels, so they're rougher than the peak. It's the total over all the ions that a collision gives, but leaves out excitation followed by autoionisation. Orbitals of like energies are listed together. Atoms beyond Ne have that basis uncontracted, and SBKJC core potentials, after Huo and Kim (Chem. Phys. Lett. 319, 576). Ionisation from those cores is left out.", "on_G₀W₀'s_levels": "The same sum, on ωB97X-D3(BJ)'s orbitals in that basis, with their binding energies from PySCF's G₀W₀ (density-fitted, by analytic continuation), and with no level moved. Each estimates a band of the photoelectron spectrum, without spin–orbit coupling, though beyond about 20 eV a real band often breaks up into satellites. Levels that DFT puts deeper than 40 eV only keep DFT's energies, and are marked so. A level's make-up is Löwdin's, in the free atoms' orbitals.", "dipole_and_polarisability": "ωB97M-V without its VV10 term, in PySCF, with all electrons in x2c-TZVPPall and diffuse functions. The polarisability is the electronic part alone, from the dipole in small static fields."}, "checks_against_measurements": ["On 13 measured peak cross sections of main-group molecules (etchants, CO2 and halides of Si, Ga, Ge and Sn), BEB on Hartree–Fock's levels is off by a mean of 1.54 Å² (20.6%), and it misses the limits that were set beforehand (20% in values, 50% in their differences, and 85% of those with the right sign). Its mean signed error is -9.8%, and its largest is 3.71 Å². Its differences between related molecules are 38% off, and 10 of the 11 that are clearly not zero have the right sign. On those 13, BEB on G₀W₀'s levels is off by 22.7%, and misses the limits too. On 7 more (alcohols, oxides of nitrogen and C2H2), which are too few to judge, the two are off by 12.5% and 20.6%, or 16.1% and 19.5% with a rough value for SiMe4.", "The rates, and the cross sections away from the peak, aren't checked.", "On 240 measured photoelectron bands up to 20 eV, of 50 small closed-shell molecules with no metal (matched in order), G₀W₀ is off by a mean of 0.24 eV (1.6%) and at most 1.0 eV, which passes the limit of 3% that was set beforehand. On 58 measured first bands of closed shells, many with heavy atoms, G₀W₀ is off by a mean of 0.15 eV (1.3%) and at most 0.5 eV, which passes the limit of 3% that was set beforehand. Radicals' aren't checked.", "On 16 measured polarisabilities (of hydrides, halides, three metallocenes and OsO4), ωB97M-V is off by a mean of 0.31 Å³ (3.6%), which passes the limit of 6% that was set beforehand, as do its trends. It had no case like this one, so this counts as unchecked."], "vertical_ionisation_energy_eV": {"ωB97M-V": 8.4, "PBE0-D3(BJ)": 8.25, "r²SCAN-D4": 8.24, "B2GP-PLYP-D3(BJ)": 8.35}, "Hartree–Fock_orbitals_[binding_eV,kinetic_eV,electrons]": [[9.2, 20.5, 2, "moved to the ionisation energy"], [9.7, 26.0, 2], [10.0, 31.6, 2], [11.5, 27.8, 2], [12.9, 33.4, 4], [13.5, 24.8, 2], [14.0, 28.5, 2], [14.7, 26.0, 8], [15.0, 25.6, 4], [16.5, 24.9, 6], [19.7, 33.0, 2], [24.2, 30.2, 2], [24.7, 38.2, 4], [25.4, 34.8, 4], [27.8, 116.6, 10], [30.1, 32.6, 2], [97.1, 89.6, 6], [144.3, 59.7, 2], [305.4, 435.9, 12]], "BEB_cross_section_Å²": {"10 eV": 0.477, "12 eV": 1.62, "15 eV": 3.88, "20 eV": 9.37, "30 eV": 16.9, "50 eV": 23.2, "70 eV": 24.4, "100 eV": 23.6, "200 eV": 18.6, "500 eV": 10.9, "1000 eV": 6.65}, "its_peak": {"eV": 72, "Å²": 24.4}, "BEB_rate_coefficient_for_Maxwellian_electrons_m³_per_s": {"kT = 2 eV": {"value": 8.5e-16, "with_the_methods'_highest_and_lowest_ionisation_energies": [8.5e-16, 9e-16]}, "kT = 3 eV": {"value": 5.9e-15, "with_the_methods'_highest_and_lowest_ionisation_energies": [5.9e-15, 6.1e-15]}, "kT = 5 eV": {"value": 3.5e-14, "with_the_methods'_highest_and_lowest_ionisation_energies": [3.5e-14, 3.6e-14]}, "kT = 10 eV": {"value": 1.7e-13, "with_the_methods'_highest_and_lowest_ionisation_energies": [1.7e-13, 1.8e-13]}}, "on_G₀W₀'s_levels": {"G₀W₀_levels_[binding_eV,kinetic_eV,electrons,make-up]": [[8.6, 21.3, 2, "86% S 3p"], [9.1, 27.1, 2, "65% S 3p, 21% C 2p"], [9.5, 32.9, 2, "74% C 2p"], [10.9, 28.5, 2, "41% C 2p, 36% S 3p"], [12.0, 33.9, 4, "70% C 2p, 25% H 1s"], [12.8, 26.5, 2, "51% C 2p, 24% In 5s"], [13.1, 29.3, 2, "57% C 2p, 41% H 1s"], [13.8, 26.4, 10, "58% C 2p, 36% H 1s"], [14.1, 25.4, 2, "58% C 2p, 36% H 1s"], [15.3, 25.4, 6, "62% C 2p, 25% H 1s"], [17.6, 34.0, 2, "34% C 2p, 24% C 2s"], [21.2, 41.4, 4, "33% C 2s, 26% H 1s"], [21.5, 38.2, 2, "32% C 2s, 25% H 1s"], [22.3, 35.7, 4, "48% C 2s, 32% H 1s"], [24.0, 120.7, 4, "99% In 4d"], [24.1, 107.0, 6, "87% In 4d"], [25.7, 32.6, 2, "59% C 2s"], [84.9, 89.9, 6, "100% In 4p", "DFT's"], [128.0, 60.5, 2, "99% In 4s", "DFT's"], [279.5, 435.5, 12, "99% C 1s", "DFT's"]], "BEB_cross_section_Å²": {"10 eV": 0.576, "12 eV": 1.85, "15 eV": 4.91, "20 eV": 11.2, "30 eV": 19.7, "50 eV": 26.3, "70 eV": 27.4, "100 eV": 26.3, "200 eV": 20.6, "500 eV": 12.0, "1000 eV": 7.29}, "its_peak": {"eV": 70, "Å²": 27.4}, "BEB_rate_coefficient_for_Maxwellian_electrons_m³_per_s": {"kT = 2 eV": 1e-15, "kT = 3 eV": 7.1e-15, "kT = 5 eV": 4.2e-14, "kT = 10 eV": 2e-13}, "agreement": "Its first level, at 8.59 eV, is 2% above ωB97M-V's vertical ionisation energy. Its peak is 12% above that on Hartree–Fock's levels, and its rate at kT = 3 eV is 19% above theirs."}, "in_ωB97M-V": {"dipole_moment_D": 1.92, "mean_polarisability_Å³": 20.5}, "atoms_in_ωB97X-D3(BJ)_Å": "In 0.000 0.000 0.000; C -1.322 -0.932 1.403; H -2.184 -1.377 0.882; H -1.691 -0.200 2.135; H -0.804 -1.741 1.942; C 1.016 -1.000 -1.599; H 0.477 -1.918 -1.880; H 2.026 -1.288 -1.265; H 1.123 -0.364 -2.489; C 0.703 2.919 -2.202; C 1.365 3.010 -0.825; C 1.571 4.482 -0.445; C 2.712 2.282 -0.823; S 0.249 2.315 0.463; H 1.345 3.389 -2.968; H 0.538 1.871 -2.497; H -0.271 3.432 -2.202; H 0.610 5.019 -0.420; H 2.226 4.976 -1.182; H 2.037 4.570 0.548; H 3.399 2.751 -1.548; H 2.596 1.225 -1.107; H 3.177 2.324 0.173", "run_times": ["ωB97X-D3(BJ) relaxations of a neutral species, with its vibrations, and its single points in four functionals and with spin–orbit coupling, and its ions at that structure, its Hartree–Fock orbitals and its dipole in small fields, in PySCF (23 atoms): 1,104 s on 8 vCPUs (AMD EPYC).", "ωB97X-D3(BJ) single points of a neutral and its cation, with the neutral's Hartree–Fock orbitals and G0W0 levels, in PySCF (23 atoms): 376 s on 8 vCPUs (Intel Xeon)."]}